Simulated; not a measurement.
{"material": "Hf0.5Zr0.5O2 with Gd on 12.5% of the cation sites and compensating vacancies on 3.12% of the O sites, stress-free", "wanted": "its permittivity, stiffness and piezoelectric constants", "series": ["Hf0.5Zr0.5O2 with 4 X on cation sites and 2 anion vacancies, in a cell of 32 formula units, stress-free: the element X changes", "Hf0.5Zr0.5O2 with 2n Gd on cation sites and n anion vacancies, in a cell of 32 formula units, stress-free: the number n changes", "Fluorite oxides with 4 Gd on cation sites and 2 anion vacancies, in a cell of 32 formula units, stress-free: the host changes"], "method": "Plane-wave PAW DFT in our DFT code, at 0 K, in a neutral periodic cell of 32 formula units, Hf14Zr14Gd4O62, with a smooth cutoff centred at 570 eV (510 in HSE06). Structures were searched with the learned potential PET-MAD, and relaxed on the forces of r²SCAN+rVV10. The cations are in one fixed quasi-random arrangement. Vacancies and guest anions are on the lowest sites that a search of each stress-free phase found. The search for the tetragonal phase leans against forms in which Hf and Zr lose their eighth bond, so such a form can lie lower. The cell's edges are relaxed and its angles held, but for the monoclinic one. The 4f shell of Gd is held in the core. Values in r²SCAN, PBEsol, LDA and HSE06 are each relaxed again in that functional, on its own lattice. Gaps are between the last filled and the first empty level on four k-points that include Γ, after a search for lower electronic states. Optical permittivities and Born charges are by perturbation theory, on k-points that our DFT code refines. The ions' harmonic response, the stiffness and the Berry phases are by finite differences on the k-point (¼, ¼, ¼), and in HSE06 on those four points.", "definitions": "Permittivities are relative and at fixed strain, stiffnesses are at fixed field, and piezoelectric constants are the proper ones. All are those of one domain, with no part from moving walls, hopping defects or a change of phase. Axes 1, 2 and 3 are x, y and z, which lie along or near each cell's a, b and c. In the polar phase a is the long axis, and c points along the polarisation as counted from the fluorite structure. The tetragonal phase has a cell like the fluorite's, and its fourfold axis is that of its largest shift, which is usually a. d33f is along c, with the plane across it clamped. A mean is a third of the trace. The effective polar frequency is that at which one vibration with all the Born charges' strength would give the ions' part of the permittivity. The shifts are means along axis 3, for a field or a strain along it, and linearity is tested only there. Coordinations are Hoppe's effective ones.", "known_errors": ["Mean errors of r²SCAN+rVV10 against measurements at room temperature, with marks that were set beforehand: monoclinic and polar fluorites' static permittivity, 17% on 4 values (mark 25%); bulk yttria-stabilised zirconia's static permittivity, 21% on 4 values (mark 20%) and 44% on 1 change with doping, which misses; doped tetragonal and cubic films' static permittivity, 41% on 6 values (mark 25%), which misses; yttria-stabilised zirconia's optical permittivity, 9% on 1 value (mark 10%).", "For HfO2 and its alloys alone, the sizes were off by these amounts: static permittivity −31 to +145% (8 values).", "For ZrO2 and its alloys alone, the sizes were off by these amounts: static permittivity −11 to +27% (6 values); optical permittivity +9% (1 value).", "Laboratories differ by up to about half on these permittivities. Stiffnesses, piezoelectric constants, strained films and uncompensated vacancies weren't checked against measurements.", "Against denser k-meshes, in one or two doped cells, the semilocal permittivities, stiffnesses and e33 moved by 0.2% at most, and the shears' e by under 2%, but the one k-point splits tetragonal HfO2's two equal principal values by up to 6%.", "In 16 polar cells VASP, along our DFT code's patterns of shifts, differed on average by 2.9% in the ions' part of ε33, 3.7% in e33 and 0.6% in C33.", "In 3 doped hafnias, the standard deviation between two or three quasi-random arrangements was 0 to 2% in the monoclinic phase's mean static permittivity, 1 to 5% in the polar one's, 18 to 39% in the tetragonal one's and 7 to 43% in e33.", "In 5 doped zirconias, the standard deviation between two or three quasi-random arrangements was 0 to 1% in the monoclinic phase's mean static permittivity, 1 to 10% in the polar one's, 2 to 7% in the tetragonal one's and 3 to 32% in e33."], "doubts": ["Some of these results are doubtful; see the notes after them."], "phases": {"polar orthorhombic (Pca2₁)": {"mean_static_permittivity": {"r²SCAN+rVV10": 24.2, "r²SCAN": 24.8, "PBEsol": 25.8, "LDA": 24.7, "HSE06": 24.2}, "static_permittivity_11_22_33": {"r²SCAN+rVV10": [20.7, 24.3, 27.7], "r²SCAN": [21.1, 25.1, 28.3], "PBEsol": [22.0, 26.2, 29.3], "LDA": [21.1, 25.0, 28.1], "HSE06": [20.4, 24.2, 28.0]}, "mean_optical_permittivity": {"r²SCAN+rVV10": 4.76, "r²SCAN": 4.73, "PBEsol": 5.17, "LDA": 5.18, "HSE06": 4.43}, "e33_C_per_m2": {"r²SCAN+rVV10": -0.84, "r²SCAN": -0.67, "PBEsol": -0.72, "LDA": -0.92, "HSE06": -0.58}, "e31_C_per_m2": {"r²SCAN+rVV10": -0.12, "r²SCAN": -0.38, "PBEsol": 0.04, "LDA": 0.27, "HSE06": -0.4}, "e32_C_per_m2": {"r²SCAN+rVV10": -1.18, "r²SCAN": -1.13, "PBEsol": -1.05, "LDA": -1.09, "HSE06": -1.05}, "e15_C_per_m2": {"r²SCAN+rVV10": 0.22, "r²SCAN": 0.14, "PBEsol": 0.23, "LDA": 0.28, "HSE06": 0.13}, "e24_C_per_m2": {"r²SCAN+rVV10": 0.73, "r²SCAN": 0.7, "PBEsol": 0.77, "LDA": 0.9, "HSE06": 0.64}, "d33_pm_per_V": {"r²SCAN+rVV10": -1.5, "r²SCAN": -0.8, "PBEsol": -1.4, "LDA": -2.2, "HSE06": -0.5}, "d31_pm_per_V": {"r²SCAN+rVV10": 2.1, "r²SCAN": 1.0, "PBEsol": 2.7, "LDA": 3.3, "HSE06": 0.6}, "d32_pm_per_V": {"r²SCAN+rVV10": -3.4, "r²SCAN": -3.1, "PBEsol": -3.4, "LDA": -3.4, "HSE06": -2.8}, "d15_pm_per_V": {"r²SCAN+rVV10": 3.9, "r²SCAN": 2.9, "PBEsol": 4.6, "LDA": 4.5, "HSE06": 2.6}, "d24_pm_per_V": {"r²SCAN+rVV10": 9.9, "r²SCAN": 9.5, "PBEsol": 11.3, "LDA": 13.4, "HSE06": 8.5}, "d33f_pm_per_V": {"r²SCAN+rVV10": -2.07, "r²SCAN": -1.6, "PBEsol": -1.77, "LDA": -2.3, "HSE06": -1.32}, "C11_C22_C33_GPa": {"r²SCAN+rVV10": [331, 375, 378], "r²SCAN": [315, 371, 375], "PBEsol": [315, 362, 365], "LDA": [351, 386, 387], "HSE06": [307, 379, 382]}, "C23_C13_C12_GPa": {"r²SCAN+rVV10": [132, 117, 146], "r²SCAN": [129, 108, 136], "PBEsol": [129, 114, 140], "LDA": [141, 134, 159], "HSE06": [130, 100, 131]}, "C44_C55_C66_GPa": {"r²SCAN+rVV10": [75, 62, 99], "r²SCAN": [74, 57, 96], "PBEsol": [69, 57, 93], "LDA": [70, 67, 97], "HSE06": [76, 56, 96]}, "Hill_bulk_and_shear_moduli_GPa": {"r²SCAN+rVV10": [207, 90], "r²SCAN": [199, 87], "PBEsol": [199, 84], "LDA": [221, 90], "HSE06": [196, 88]}, "gap_eV": {"r²SCAN+rVV10": 4.14, "r²SCAN": 4.19, "PBEsol": 3.72, "LDA": 3.71, "HSE06": 5.32}, "lattice_constants_A": {"r²SCAN+rVV10": [5.267, 5.087, 5.137], "r²SCAN": [5.285, 5.098, 5.15], "PBEsol": [5.257, 5.08, 5.128], "LDA": [5.206, 5.044, 5.087], "HSE06": [5.278, 5.093, 5.144]}, "what_explains_them_in_r²SCAN+rVV10": {"volume_per_cation_site_A3": 34.41, "density_g_per_cm3": 8.139, "by_element": {"Gd": {"coordination": 6.8, "bond_A": 2.319, "bader_charge_e": 2.21, "mean_born_charge_e": 4.01, "shift_against_O_pm_per_MV_per_cm": 1.18, "shift_against_O_pm_per_percent_of_strain": -1.32}, "Hf": {"coordination": 6.5, "bond_A": 2.122, "bader_charge_e": 2.72, "mean_born_charge_e": 5.17, "shift_against_O_pm_per_MV_per_cm": 1.03, "shift_against_O_pm_per_percent_of_strain": -0.7}, "Zr": {"coordination": 6.6, "bond_A": 2.143, "bader_charge_e": 2.68, "mean_born_charge_e": 5.28, "shift_against_O_pm_per_MV_per_cm": 1.0, "shift_against_O_pm_per_percent_of_strain": -0.63}, "O": {"coordination": 3.3, "bond_A": 2.146, "bader_charge_e": -1.36, "mean_born_charge_e": -2.62}}, "largest_shear_stress_that_the_held_shape_leaves_GPa": 0.8, "anions'_mean_polar_shift_A": 0.239, "vacancies'_and_guest_anions'_sites": [{"what": "anion vacancy", "bonded_sites": ["Gd", "Hf", "Zr"], "nearest_dopant_A": 2.0, "nearest_vacancy_A": 5.8}, {"what": "anion vacancy", "bonded_sites": ["Hf", "Hf", "Zr"], "nearest_dopant_A": 3.5, "nearest_vacancy_A": 5.8}], "effective_polar_frequency_per_cm": 286, "ions'_part_of_the_permittivity_33": {"linear": 23.0, "between fields of ±1 MV/cm": 23.0}, "with_the_ions_clamped": {"e33_C_per_m2": 0.51, "C33_GPa": 419}, "ions'_part_of_e33_C_per_m2": {"linear": -1.34, "between strains of ±0.5%": -1.35}}}, "tetragonal (P4₂/nmc)": {"mean_static_permittivity": {"r²SCAN+rVV10": 30.0, "r²SCAN": 33.1, "PBEsol": 32.3, "LDA": 28.4, "HSE06": 30.3}, "static_permittivity's_principal_values": {"r²SCAN+rVV10": [25.3, 30.7, 34.1], "r²SCAN": [26.3, 33.0, 40.1], "PBEsol": [27.1, 33.3, 36.4], "LDA": [25.4, 29.2, 30.5], "HSE06": [25.6, 30.5, 34.7]}, "mean_optical_permittivity": {"r²SCAN+rVV10": 4.83, "r²SCAN": 4.81, "PBEsol": 5.25, "LDA": 5.26, "HSE06": 4.5}, "Hill_bulk_and_shear_moduli_GPa": {"r²SCAN+rVV10": [217, 81]}, "gap_eV": {"r²SCAN+rVV10": 4.44, "r²SCAN": 4.45, "PBEsol": 3.93, "LDA": 3.93, "HSE06": 5.64}, "lattice_constants_A": {"r²SCAN+rVV10": [5.125, 5.136, 5.14], "r²SCAN": [5.136, 5.15, 5.155], "PBEsol": [5.115, 5.126, 5.13], "LDA": [5.074, 5.082, 5.085], "HSE06": [5.129, 5.143, 5.144]}, "share_of_Hf_and_Zr_with_eight_bonds_of_those_that_vacancies_allow": {"r²SCAN+rVV10": 0.62, "r²SCAN": 0.62, "PBEsol": 0.62, "LDA": 0.62, "HSE06": 0.62}, "note": "In r²SCAN+rVV10 it's nearer to the cubic phase than to the tetragonal one.", "what_explains_them_in_r²SCAN+rVV10": {"volume_per_cation_site_A3": 33.83, "density_g_per_cm3": 8.279, "by_element": {"Gd": {"coordination": 7.5, "bond_A": 2.348, "bader_charge_e": 2.22, "mean_born_charge_e": 4.06, "shift_against_O_pm_per_MV_per_cm": 0.67}, "Hf": {"coordination": 6.7, "bond_A": 2.133, "bader_charge_e": 2.73, "mean_born_charge_e": 5.24, "shift_against_O_pm_per_MV_per_cm": 0.89}, "Zr": {"coordination": 7.0, "bond_A": 2.167, "bader_charge_e": 2.7, "mean_born_charge_e": 5.35, "shift_against_O_pm_per_MV_per_cm": 0.81}, "O": {"coordination": 3.5, "bond_A": 2.168, "bader_charge_e": -1.37, "mean_born_charge_e": -2.65}}, "largest_shear_stress_that_the_held_shape_leaves_GPa": 0.8, "anions'_mean_tetragonal_shift_along_a_b_c_A": [0.09, 0.08, 0.11], "vacancies'_and_guest_anions'_sites": [{"what": "anion vacancy", "bonded_sites": ["Hf", "Hf", "Zr", "Zr"], "nearest_dopant_A": 4.3, "nearest_vacancy_A": 5.7}, {"what": "anion vacancy", "bonded_sites": ["Gd", "Hf", "Hf", "Zr"], "nearest_dopant_A": 2.2, "nearest_vacancy_A": 5.7}], "effective_polar_frequency_per_cm": 253, "ions'_part_of_the_permittivity_33": {"linear": 21.5, "between fields of ±1 MV/cm": 21.5}}}, "monoclinic (P2₁/c)": {"mean_static_permittivity": {"r²SCAN+rVV10": 18.4, "r²SCAN": 18.9, "PBEsol": 19.3, "LDA": 18.3, "HSE06": 18.2}, "static_permittivity's_principal_values": {"r²SCAN+rVV10": [15.7, 18.9, 20.4], "r²SCAN": [16.2, 19.4, 21.0], "PBEsol": [16.6, 19.8, 21.6], "LDA": [15.6, 18.7, 20.4], "HSE06": [15.9, 18.6, 20.2]}, "mean_optical_permittivity": {"r²SCAN+rVV10": 4.62, "r²SCAN": 4.58, "PBEsol": 4.99, "LDA": 5.01, "HSE06": 4.28}, "Hill_bulk_and_shear_moduli_GPa": {"r²SCAN+rVV10": [182, 88]}, "gap_eV": {"r²SCAN+rVV10": 4.09, "r²SCAN": 4.13, "PBEsol": 3.63, "LDA": 3.59, "HSE06": 5.25}, "lattice_constants_A": {"r²SCAN+rVV10": [5.315, 5.165, 5.231], "r²SCAN": [5.342, 5.185, 5.235], "PBEsol": [5.316, 5.165, 5.22], "LDA": [5.262, 5.121, 5.184], "HSE06": [5.343, 5.189, 5.222]}, "what_explains_them_in_r²SCAN+rVV10": {"angles_deg": [90.0, 90.0, 98.8], "volume_per_cation_site_A3": 35.48, "density_g_per_cm3": 7.894, "by_element": {"Gd": {"coordination": 6.7, "bond_A": 2.31, "bader_charge_e": 2.2, "mean_born_charge_e": 3.99, "shift_against_O_pm_per_MV_per_cm": 0.56}, "Hf": {"coordination": 6.5, "bond_A": 2.12, "bader_charge_e": 2.71, "mean_born_charge_e": 5.12, "shift_against_O_pm_per_MV_per_cm": 0.55}, "Zr": {"coordination": 6.5, "bond_A": 2.138, "bader_charge_e": 2.68, "mean_born_charge_e": 5.19, "shift_against_O_pm_per_MV_per_cm": 0.57}, "O": {"coordination": 3.4, "bond_A": 2.142, "bader_charge_e": -1.36, "mean_born_charge_e": -2.59}}, "largest_shear_stress_that_the_held_shape_leaves_GPa": 0.5, "vacancies'_and_guest_anions'_sites": [{"what": "anion vacancy", "bonded_sites": ["Gd", "Hf", "Zr"], "nearest_dopant_A": 2.1, "nearest_vacancy_A": 5.5}, {"what": "anion vacancy", "bonded_sites": ["Hf", "Hf", "Zr"], "nearest_dopant_A": 3.6, "nearest_vacancy_A": 5.5}], "effective_polar_frequency_per_cm": 334, "ions'_part_of_the_permittivity_33": {"linear": 14.3, "between fields of ±1 MV/cm": 14.3}}}}, "changes": {"from": "Hf0.5Zr0.5O2, stress-free", "the polar phase's mean static permittivity": {"r²SCAN+rVV10": 1.3, "r²SCAN": 1.2, "PBEsol": 1.6, "LDA": 2.0, "HSE06": 1.5, "methods_agree_on_the_sign": "yes"}, "the polar phase's e33, in C/m²": {"r²SCAN+rVV10": 0.68, "r²SCAN": 0.7, "PBEsol": 0.72, "LDA": 0.69, "HSE06": 0.77, "methods_agree_on_the_sign": "yes"}, "the polar phase's d33 with its plane clamped, in pm/V": {"r²SCAN+rVV10": 1.81, "r²SCAN": 1.88, "PBEsol": 2.05, "LDA": 1.86, "HSE06": 2.0, "methods_agree_on_the_sign": "yes"}, "the tetragonal phase's mean static permittivity": {"r²SCAN+rVV10": -30.2, "r²SCAN": -44.2, "PBEsol": -31.1, "LDA": -17.8, "HSE06": -32.6, "methods_agree_on_the_sign": "yes"}, "the monoclinic phase's mean static permittivity": {"r²SCAN+rVV10": -0.1, "r²SCAN": 0.1, "PBEsol": -0.1, "LDA": -0.2, "HSE06": 0.1, "methods_agree_on_the_sign": "too close to tell"}}, "r²SCAN+rVV10_structure_of_the_polar_phase": {"cell_A": [[10.535, 0.0, 0.0], [0.0, 10.174, 0.0], [0.0, 0.0, 10.273]], "fractional_positions": {"Gd": "0.9861 0.9968 0.0014; 0.7616 0.4836 0.7314; 0.5011 0.4907 0.4983; 0.5124 0.2537 0.2477", "Hf": "0.9837 0.9897 0.5069; 0.0186 0.7579 0.2497; 0.9918 0.4943 0.4938; 0.0172 0.2585 0.7513; 0.7355 0.7566 0.5018; 0.7609 0.2516 0.4843; 0.4959 0.7659 0.7446; 0.5109 0.7528 0.2422; 0.4821 0.4939 0.0061; 0.5082 0.2620 0.7669; 0.2605 0.9900 0.2483; 0.2327 0.7574 0.9987; 0.2297 0.7559 0.5026; 0.2316 0.2651 0.0058", "Zr": "0.0155 0.7556 0.7535; 0.9822 0.4931 0.9984; 0.0198 0.2608 0.2511; 0.7642 0.9900 0.7504; 0.7626 0.9909 0.2628; 0.7400 0.7695 0.0181; 0.7676 0.4917 0.2495; 0.7352 0.2605 0.9992; 0.4804 0.9924 0.9986; 0.4791 0.9784 0.4820; 0.2598 0.9965 0.7491; 0.2688 0.4924 0.7504; 0.2655 0.4918 0.2521; 0.2389 0.2600 0.5036", "O": "0.8562 0.8511 0.8763; 0.8813 0.8493 0.6272; 0.8655 0.8580 0.3826; 0.8758 0.8537 0.1395; 0.9231 0.5974 0.8241; 0.8260 0.5870 0.5445; 0.9370 0.5916 0.3123; 0.8139 0.5943 0.0656; 0.8714 0.3460 0.8738; 0.8974 0.3531 0.6149; 0.8784 0.3604 0.3693; 0.8850 0.3620 0.1234; 0.9274 0.0927 0.8106; 0.8182 0.0863 0.5795; 0.9193 0.1049 0.3437; 0.8093 0.1062 0.1012; 0.6120 0.8608 0.8736; 0.6238 0.9044 0.6198; 0.6116 0.8702 0.3739; 0.6308 0.9020 0.1287; 0.6089 0.6463 0.6316; 0.6752 0.6482 0.3343; 0.5728 0.6603 0.0716; 0.6091 0.3966 0.8736; 0.6336 0.3229 0.6179; 0.6434 0.3818 0.3707; 0.6360 0.3993 0.1171; 0.6746 0.1488 0.8235; 0.6566 0.1208 0.3761; 0.5655 0.1593 0.0527; 0.3578 0.8607 0.8718; 0.3776 0.8584 0.6192; 0.3620 0.8466 0.3741; 0.3833 0.8556 0.1222; 0.4404 0.5985 0.8329; 0.3282 0.6065 0.5865; 0.4316 0.5896 0.3094; 0.3183 0.5969 0.0722; 0.3659 0.3598 0.8795; 0.3857 0.3533 0.6357; 0.3619 0.3577 0.3792; 0.3741 0.3631 0.1213; 0.4310 0.0876 0.8196; 0.3436 0.1015 0.5736; 0.4242 0.0709 0.3176; 0.3167 0.0931 0.0734; 0.1185 0.8873 0.8681; 0.1333 0.8941 0.6216; 0.1114 0.8958 0.3750; 0.1389 0.8849 0.1282; 0.1810 0.6530 0.8262; 0.0709 0.6565 0.5763; 0.1799 0.6573 0.3298; 0.0646 0.6625 0.0706; 0.1164 0.3928 0.8756; 0.1394 0.3954 0.6250; 0.1203 0.3924 0.3753; 0.1317 0.4031 0.1258; 0.1803 0.1578 0.8307; 0.0783 0.1511 0.5804; 0.1807 0.1547 0.3272; 0.0751 0.1707 0.0835"}}, "notes_on_the_results": {"doubts": ["In every method the tetragonal cell has distorted with the cell's own period, and only 62% of the Hf and Zr that could have eight bonds keep them. That can halve its permittivity."]}, "run_times": ["one phase's search with PET-MAD, and its r²SCAN+rVV10 relaxations in our DFT code, 3 runs (94 atoms): 1,445 to 1,863 s each on 4 vCPUs (AMD EPYC).", "one phase's search with PET-MAD, and its r²SCAN+rVV10 relaxations in our DFT code, 3 runs (94 atoms): 2,095 to 2,806 s each on 8 vCPUs (AMD EPYC).", "r²SCAN+rVV10 relaxations and responses to fields and strains, for 3 phases, in our DFT code (94 atoms): 2,561 s on 16 vCPUs (AMD EPYC).", "the phases relaxed again in r²SCAN, in our DFT code, with steps from PET-MAD (94 atoms): 211 s on 8 vCPUs (AMD EPYC).", "r²SCAN relaxations and responses to fields and strains, for 3 phases, in our DFT code (94 atoms): 1,299 s on 16 vCPUs (AMD EPYC).", "the phases relaxed again in PBEsol, in our DFT code, with steps from PET-MAD (94 atoms): 100 s on 8 vCPUs (AMD EPYC).", "PBEsol relaxations and responses to fields and strains, for 3 phases, in our DFT code (94 atoms): 1,036 s on 16 vCPUs (AMD EPYC).", "the phases relaxed again in LDA, in our DFT code, with steps from PET-MAD (94 atoms): 132 s on 8 vCPUs (AMD EPYC).", "LDA relaxations and responses to fields and strains, for 3 phases, in our DFT code (94 atoms): 820 s on 16 vCPUs (AMD EPYC).", "HSE06 relaxations and responses to fields and strains, for 3 phases, in our DFT code (94 atoms): 547 s on one H200."]}